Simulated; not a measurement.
{"material": "amorphous SiO₂/largely crystalline HfO₂ with an oxide layer of 75% Dy and 25% Ta", "family": "dipole layers between amorphous silica and largely crystalline hafnia", "design": {"dopant": "Dy", "codopant": "Ta", "share": 25}, "added_cations_1e14_per_cm2": {"Dy": 5.44, "Ta": 1.81}, "method": "Learned potentials made this structure. NEP89 quenched the two films, and PET-MAD relaxed them, and then, with every mass set to 25 u, melted the middle of the stack at 5000 K, held it at 3200 K for 4.5 ps, cooled it to 1400 K in 9 ps and then to 100 K, and relaxed it. r²SCAN in our DFT code at 500 eV (PAW, Γ point, dipole correction) then relaxed it for up to 12 steps, towards 0.12 eV/Å. Atoms tagged 0 stayed where the potentials put them, and those tagged 2 moved as one body. The undoped stacks' and crystalline oxides' values were calculated beforehand in our DFT code, with the same PAW files. A threshold shift is the vacuum step of a blank, which is the same stack with a layer of HfO₂, less this stack's. The learned potential is poor for open 4f shells, so it melted Y in place of Dy, and only the DFT relaxation tells the two apart. There Dy is trivalent, with its 4f electrons held in the core, so their levels are left out of the gap.", "check_against_measurements": "This method missed its check: for six elements, differences between mean shifts were 0.32 V off, where 0.25 was allowed and predicting no change gives 0.44. That supports a large change's direction, and not its size. The other quantities are unchecked. Measured with Dy alone, in other stacks: about −0.25 V from a 1 nm cap, of which an unknown share reached the interface (Van Elshocht et al., Journal of Vacuum Science and Technology B 27, 209, 2009).", "limits": "There is no silicon channel, gate metal or fixed charge, and the layer was put at the interface by hand. The potentials have no explicit long-range electrostatics. PET-MAD's energies favour large dipoles more than r²SCAN's do, so it probably exaggerates differences between layers. The slab's free faces can set its gap. The melt's height is fixed by an assumed volume for each oxide, which the added thickness mostly repeats.", "note": "This is one small glass. Its step scatters from glass to glass by 0.6 to 1.2 V, depending on the layer, so only the mean of many is a prediction. A state's shares are as our DFT code divides it among the atoms, and another division would give other shares.", "caution": "Some of these results are doubtful; see the notes after them.", "zero_of_the_shifts": "The blank only adds HfO₂ to HfO₂, which should shift nothing, yet its vacuum step lies 0.26 ± 0.05 V from that of the stack with no layer, for an unknown cause. So the zero of these shifts is unsure by about that much, and those from the blank were mostly more negative than the measured ones.", "threshold_shift_of_all_cells_V": {"mean": -0.302, "standard_error": 0.072, "cells": 127, "mean_from_the_stack_with_no_layer": -0.039}, "r2SCAN": {"vacuum_step_hafnia_less_silica_eV": -1.122, "slab_gap_eV": 4.283, "highest_filled_state_shares": {"Si": 0.0, "O": 0.95, "Hf": 0.05, "Ta": 0.0, "Dy": 0.0}, "lowest_empty_state_shares": {"Si": 0.01, "O": 0.37, "Hf": 0.05, "Ta": 0.51, "Dy": 0.06}, "threshold_shift_V": -0.657, "largest_force_left_eV_per_angstrom": 0.096, "dopants": {"Dy": {"effective_coordination_number": 4.72, "oxygen_bond_angstrom": 2.241, "share_of_its_oxygens_on_Si": 0.3, "share_of_its_oxygens_on_Hf": 0.52}, "Ta": {"effective_coordination_number": 4.46, "oxygen_bond_angstrom": 1.92, "share_of_its_oxygens_on_Si": 0.18, "share_of_its_oxygens_on_Hf": 0.55}}, "Si_O_Si_bridges": 44, "oxygens_on_one_Si": 9, "O_O_bonds": 0}, "structure_from_the_learned_potentials": {"cell_angstrom": [10.5, 10.5, 29.0], "elements": "Si O O Si O O O O O O O O O O Si O O O O Si O Si O Si O O O Si O O Si O Si Si O O O O O Si O O Si Si Si Si Si O O O O O O Si Si O O O Si Si Si Si O O O O O O Si Si O O O O O Hf O O Hf Hf O O O Hf Hf O Hf O Hf O O Hf O O O O O O O O O O Hf Hf O Hf O Hf Hf Hf O O Hf O O O O O O O O Hf O O O O O O Hf O O Hf O Hf Hf O Hf O Hf Hf Hf O O O Ta O Dy O Ta O Dy Dy O O O O O Dy Dy O O O O O O Dy", "tags": "0110000011001011011111110101001001100110111010111110011011000011000001101222211212122212221112222212212111211111211122111211212112221111222121221111111111111111111111", "positions_angstrom": [[5.218, 5.362, 7.812], [4.358, 0.091, 14.412], [8.245, 3.783, 9.093], [4.324, 3.213, 5.923], [1.137, 1.319, 5.739], [6.629, 0.207, 5.941], [0.399, 10.289, 7.893], [4.559, 6.758, 7.253], [2.813, 8.387, 14.224], [2.562, 1.785, 12.442], [2.836, 3.386, 5.281], [2.194, 7.564, 6.469], [0.984, 8.42, 9.747], [7.838, 1.337, 8.058], [1.654, 3.271, 9.206], [9.144, 6.198, 9.857], [4.456, 1.588, 6.052], [8.937, 8.886, 9.474], [7.267, 7.555, 11.136], [8.894, 2.661, 12.015], [5.31, 5.21, 9.41], [4.342, 9.894, 9.263], [3.423, 0.243, 10.292], [5.981, 2.473, 11.592], [0.028, 6.51, 5.32], [7.149, 9.923, 12.291], [10.154, 7.907, 7.474], [0.895, 8.527, 11.367], [5.563, 3.87, 5.047], [4.366, 4.037, 7.345], [2.177, 0.909, 11.16], [4.326, 9.26, 6.1], [7.028, 4.199, 5.749], [9.44, 4.867, 8.933], [1.66, 7.346, 12.116], [3.38, 8.829, 8.465], [7.637, 2.713, 5.957], [5.514, 9.157, 10.112], [5.389, 1.196, 12.397], [1.472, 2.885, 6.017], [4.04, 6.123, 11.399], [9.81, 8.041, 11.727], [6.276, 8.793, 11.472], [0.607, 7.782, 6.15], [3.121, 9.684, 15.099], [0.201, 0.11, 6.271], [8.756, 7.629, 10.51], [4.776, 3.62, 11.641], [1.456, 1.896, 10.055], [7.307, 3.125, 12.249], [1.217, 10.106, 11.67], [1.792, 2.91, 7.609], [9.182, 0.542, 5.96], [4.218, 4.79, 10.551], [7.839, 2.238, 9.401], [9.522, 5.233, 7.37], [6.326, 2.166, 10.032], [2.911, 4.12, 9.839], [10.381, 8.952, 8.706], [7.81, 1.194, 6.457], [5.103, 0.162, 6.493], [3.623, 8.076, 7.039], [0.369, 4.25, 9.367], [8.856, 1.79, 10.603], [5.194, 0.178, 8.101], [0.514, 9.245, 5.436], [6.644, 5.122, 7.044], [0.252, 3.848, 5.544], [9.777, 5.136, 5.783], [5.69, 10.337, 13.332], [9.236, 8.0, 14.628], [8.309, 4.967, 5.061], [6.574, 7.068, 16.55], [5.428, 8.486, 22.129], [5.429, 5.768, 21.944], [1.931, 7.022, 23.526], [1.93, 5.768, 21.944], [2.387, 5.08, 13.507], [0.119, 8.447, 18.782], [5.426, 1.766, 23.517], [4.007, 1.753, 16.646], [3.676, 0.474, 23.882], [3.853, 10.044, 20.089], [7.177, 9.604, 22.414], [0.178, 4.359, 22.432], [1.925, 3.242, 22.135], [3.384, 9.024, 18.413], [7.174, 2.914, 23.952], [8.924, 1.767, 23.52], [8.927, 3.245, 22.139], [10.499, 9.714, 20.329], [3.436, 6.795, 13.177], [2.11, 7.53, 18.838], [7.177, 8.168, 23.948], [1.921, 0.518, 21.931], [8.932, 5.773, 21.95], [8.924, 0.52, 21.931], [1.93, 8.489, 22.128], [0.068, 6.98, 20.217], [0.175, 2.913, 23.953], [5.426, 0.516, 21.93], [7.38, 1.811, 19.786], [3.677, 4.356, 22.424], [3.543, 3.352, 17.872], [7.137, 4.567, 20.278], [5.511, 5.996, 19.827], [3.679, 8.17, 23.947], [1.818, 5.836, 19.863], [8.936, 5.838, 19.732], [0.302, 3.389, 18.342], [4.842, 7.634, 18.9], [5.638, 4.894, 18.072], [5.428, 7.02, 23.527], [3.693, 4.98, 20.198], [5.68, 10.41, 17.915], [9.984, 1.587, 18.653], [7.174, 0.472, 23.887], [3.681, 5.725, 23.899], [5.52, 2.545, 14.656], [7.078, 9.82, 20.245], [9.444, 6.92, 17.956], [3.678, 9.605, 22.41], [5.016, 2.536, 19.057], [0.189, 4.45, 20.203], [7.178, 5.725, 23.904], [3.754, 9.173, 16.496], [8.928, 8.491, 22.136], [1.956, 2.155, 18.136], [8.904, 0.382, 19.798], [5.428, 3.241, 22.133], [0.186, 5.726, 23.907], [1.924, 1.766, 23.519], [9.761, 4.922, 14.742], [7.014, 3.331, 18.587], [5.529, 0.691, 19.795], [8.83, 4.277, 18.24], [0.179, 9.607, 22.412], [0.173, 0.472, 23.888], [8.93, 7.024, 23.533], [0.698, 0.854, 16.765], [7.177, 4.359, 22.429], [0.198, 2.89, 16.393], [3.675, 2.914, 23.948], [0.182, 8.169, 23.946], [5.644, 1.264, 15.95], [9.523, 0.608, 15.753], [8.738, 6.438, 15.902], [9.823, 3.963, 11.984], [5.616, 5.497, 15.992], [9.193, 1.735, 13.313], [0.245, 5.569, 13.002], [8.869, 2.902, 15.236], [7.075, 2.192, 16.833], [7.306, 7.02, 19.728], [4.003, 4.346, 16.153], [1.907, 4.712, 18.194], [7.179, 4.636, 15.599], [3.536, 3.122, 13.795], [6.916, 8.563, 18.204], [5.14, 8.8, 12.692], [4.946, 6.12, 14.356], [8.918, 9.533, 18.279], [1.399, 9.757, 17.87], [1.897, 0.233, 15.296], [6.717, 0.005, 14.672], [8.88, 9.983, 14.013]]}, "structure_after_r2SCAN": {"cell_angstrom": [10.5, 10.5, 29.0], "elements": "Si O O Si O O O O O O O O O O Si O O O O Si O Si O Si O O O Si O O Si O Si Si O O O O O Si O O Si Si Si Si Si O O O O O O Si Si O O O Si Si Si Si O O O O O O Si Si O O O O O Hf O O Hf Hf O O O Hf Hf O Hf O Hf O O Hf O O O O O O O O O O Hf Hf O Hf O Hf Hf Hf O O Hf O O O O O O O O Hf O O O O O O Hf O O Hf O Hf Hf O Hf O Hf Hf Hf O O O Ta O Dy O Ta O Dy Dy O O O O O Dy Dy O O O O O O Dy", "tags": "0110000011001011011111110101001001100110111010111110011011000011000001101222211212122212221112222212212111211111211122111211212112221111222121221111111111111111111111", "positions_angstrom": [[5.218, 5.362, 7.812], [4.354, 0.072, 14.294], [8.28, 3.795, 9.102], [4.324, 3.213, 5.923], [1.137, 1.319, 5.739], [6.629, 0.207, 5.941], [0.399, 10.289, 7.893], [4.559, 6.758, 7.253], [2.77, 8.398, 14.078], [2.601, 1.785, 12.425], [2.836, 3.386, 5.281], [2.194, 7.564, 6.469], [0.982, 8.427, 9.739], [7.838, 1.337, 8.058], [1.677, 3.255, 9.204], [9.217, 6.201, 9.877], [4.456, 1.588, 6.052], [8.922, 8.881, 9.443], [7.274, 7.492, 11.096], [8.934, 2.601, 11.939], [5.342, 5.192, 9.402], [4.353, 9.881, 9.254], [3.46, 0.227, 10.302], [6.007, 2.491, 11.573], [0.028, 6.51, 5.32], [7.168, 9.871, 12.211], [10.154, 7.907, 7.474], [0.881, 8.546, 11.353], [5.563, 3.87, 5.047], [4.366, 4.037, 7.345], [2.212, 0.907, 11.154], [4.326, 9.26, 6.1], [7.028, 4.199, 5.749], [9.48, 4.869, 8.936], [1.6, 7.308, 12.047], [3.38, 8.829, 8.465], [7.637, 2.713, 5.957], [5.532, 9.096, 10.05], [5.44, 1.162, 12.295], [1.472, 2.885, 6.017], [4.0, 6.133, 11.314], [9.782, 8.127, 11.706], [6.287, 8.739, 11.412], [0.607, 7.782, 6.15], [3.084, 9.697, 14.945], [0.201, 0.11, 6.271], [8.765, 7.633, 10.49], [4.814, 3.647, 11.652], [1.477, 1.876, 10.044], [7.362, 3.102, 12.221], [1.253, 10.105, 11.665], [1.792, 2.91, 7.609], [9.182, 0.542, 5.96], [4.239, 4.769, 10.53], [7.837, 2.255, 9.377], [9.522, 5.233, 7.37], [6.326, 2.228, 10.0], [2.951, 4.074, 9.826], [10.381, 8.952, 8.706], [7.81, 1.194, 6.457], [5.103, 0.162, 6.493], [3.623, 8.076, 7.039], [0.414, 4.26, 9.353], [8.853, 1.731, 10.54], [5.194, 0.178, 8.101], [0.514, 9.245, 5.436], [6.644, 5.122, 7.044], [0.252, 3.848, 5.544], [9.777, 5.136, 5.783], [5.699, 10.312, 13.234], [9.218, 7.945, 14.515], [8.309, 4.967, 5.061], [6.507, 7.065, 16.372], [5.301, 8.53, 21.929], [5.303, 5.81, 21.744], [1.805, 7.065, 23.326], [1.804, 5.811, 21.744], [2.344, 5.077, 13.446], [0.005, 8.466, 18.61], [5.299, 1.81, 23.318], [3.911, 1.837, 16.374], [3.55, 0.516, 23.682], [3.747, 10.063, 19.894], [7.05, 9.647, 22.214], [0.052, 4.402, 22.232], [1.799, 3.285, 21.936], [3.26, 9.019, 18.25], [7.048, 2.957, 23.752], [8.798, 1.81, 23.32], [8.801, 3.288, 21.939], [10.382, 9.743, 20.134], [3.378, 6.772, 13.082], [1.991, 7.535, 18.667], [7.05, 8.211, 23.748], [1.795, 0.561, 21.731], [8.805, 5.816, 21.75], [8.798, 0.563, 21.731], [1.803, 8.532, 21.928], [-0.051, 6.999, 20.037], [0.049, 2.956, 23.753], [5.3, 0.559, 21.73], [7.267, 1.838, 19.599], [3.551, 4.4, 22.224], [3.444, 3.381, 17.676], [7.017, 4.59, 20.081], [5.397, 6.013, 19.635], [3.553, 8.213, 23.747], [1.694, 5.841, 19.67], [8.822, 5.86, 19.537], [0.204, 3.393, 18.145], [4.731, 7.648, 18.707], [5.527, 4.904, 17.878], [5.302, 7.063, 23.327], [3.578, 4.995, 20.001], [5.594, 10.474, 17.71], [9.904, 1.6, 18.49], [7.048, 0.515, 23.687], [3.555, 5.768, 23.699], [5.556, 2.544, 14.517], [6.949, 9.844, 20.042], [9.336, 6.932, 17.784], [3.552, 9.648, 22.21], [4.911, 2.552, 18.846], [0.07, 4.472, 20.002], [7.052, 5.768, 23.704], [3.68, 9.177, 16.352], [8.802, 8.534, 21.936], [1.876, 2.164, 17.941], [8.789, 0.403, 19.6], [5.302, 3.284, 21.933], [0.059, 5.769, 23.708], [1.798, 1.81, 23.319], [9.683, 4.866, 14.61], [6.916, 3.347, 18.401], [5.42, 0.72, 19.611], [8.726, 4.296, 18.042], [0.053, 9.65, 22.212], [0.047, 0.515, 23.688], [8.804, 7.066, 23.333], [0.646, 0.856, 16.588], [7.051, 4.402, 22.23], [0.102, 2.878, 16.21], [3.549, 2.957, 23.748], [0.056, 8.212, 23.746], [5.594, 1.247, 15.82], [9.461, 0.568, 15.629], [8.675, 6.388, 15.758], [9.885, 3.878, 11.882], [5.566, 5.496, 15.824], [9.23, 1.664, 13.219], [0.219, 5.516, 12.912], [8.758, 2.858, 15.083], [7.037, 2.173, 16.689], [7.188, 7.036, 19.514], [3.906, 4.389, 15.957], [1.806, 4.72, 17.995], [7.116, 4.614, 15.454], [3.518, 3.141, 13.814], [6.812, 8.588, 18.009], [5.149, 8.773, 12.62], [4.938, 6.093, 14.17], [8.802, 9.547, 18.103], [1.302, 9.757, 17.694], [1.861, 0.244, 15.129], [6.71, -0.011, 14.576], [8.872, 9.932, 13.89]]}, "notes_on_the_results": {"known_limit": "Where our DFT code holds a lanthanide's 4f shell in the core, it uses pslibrary's PAW files with an added f projector. That projector was set by agreement with VASP, so a repeat in VASP isn't wholly independent. "}, "run_times": ["melt and quench of 2 cells with the learned potential PET-MAD, 64 runs (166 atoms): 2,088 to 6,981 s each on 4 vCPUs (AMD EPYC, Intel Xeon).", "r²SCAN relaxation in our DFT code, 127 runs (166 atoms): 126 to 1,321 s each on 16 vCPUs (AMD EPYC, Intel Xeon).", "HSE06 single point in our DFT code, 4 runs (166 atoms): 553 to 970 s each on 16 vCPUs (AMD EPYC, Intel Xeon)."]}